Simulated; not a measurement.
{"formula": "KBS2", "space_group": "R-3c", "property": "effective masses", "method": {"name": "r²SCAN without spin–orbit coupling or phonons, as the bare bands' conductivity masses, averaged over each edge's carriers at 300 K", "program": "The DFT code and BoltzTraP2 26.3.1"}, "notes": ["A carrier's mass is the harmonic mean over directions.", "The distance to the next band is the least at one k-point, among the states within 0.1 eV of the edge.", "Coordinates of k are in the reciprocal axes of the conventional cell.", "The remaining notes are on the crystal's structure and ground state.", "The gap in r²SCAN is typically 20 to 30% too narrow, by our tests."], "caution": "Some of these results are doubtful; see the notes after them.", "values": {"electron_mass_mₑ": 3.1, "electron_masses_by_direction_mₑ": {"in the ab plane": 2.8, "along c": 4.1}, "electron_density_of_states_mass_mₑ": 8.5, "effective_density_of_conduction_states_at_300_K_per_cm3": 6.2e+20, "conduction_bottom_at": "near k = (0.31, 0, 0.16)", "distance_to_the_next_conduction_band_eV": 0.0, "hole_mass_mₑ": 1.3, "hole_masses_by_direction_mₑ": {"in the ab plane": 0.96, "along c": 5.1}, "hole_density_of_states_mass_mₑ": 1.5, "effective_density_of_valence_states_at_300_K_per_cm3": 4.8e+19, "valence_top_at": "Γ", "distance_to_the_next_valence_band_eV": 0.12}, "structure": {"cell": {"a": 15.622, "c": 8.484}, "sites": [["K", "18e", 0.4509, 0, 0.25], ["B", "18e", 0.1152, 0, 0.25], ["S", "18e", 0.2285, 0, 0.25], ["S", "18e", 0.8806, 0, 0.25]], "relaxed_in": "r²SCAN", "starting_structure": "a measured one from the Crystallography Open Database"}, "ground_state": {"method": "r²SCAN", "program": "dft", "energy_above_hull_meV_per_atom": 0, "magnetic_order": "none"}, "notes_on_the_results": {"notes": ["The conduction band comes within 0.02 eV of its bottom at Γ too."], "on_the_method": {"known_error": "We have no test on bands as narrow as its electrons', whose masses depend strongly on the functional, and whose real carriers often hop as small polarons, while in our tests the holes' masses of nine semiconductors were 13% off HSE06's."}}, "run_times": {"this_property": ["r²SCAN single point with band energies, 6 runs (24 atoms, 3×3×3 k-mesh): from 9 s (bands at 19 k-points) to 35 s (bands at 320 k-points) on 16 vCPUs (AMD EPYC), summing to 2.4 min.", "r²SCAN single point with band energies (24 atoms, 3×3×3 k-mesh, bands at 1 k-point): 11 s on 4 vCPUs (AMD EPYC).", "BoltzTraP2, band interpolation and Boltzmann transport (24 atoms, 7 bands, 410 irreducible k-points): 9 s on 4 vCPUs (AMD EPYC).", "Together these used 39 vCPU-minutes."]}}